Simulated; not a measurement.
{"formula": "MnSc2VO6", "space_group": "P1", "property": "spontaneous polarisation and its reversal", "method": {"name": "r²SCAN+U (U = 1.7 eV on Mn and 1 eV on V), by the Berry phase along a path from a relaxed non-polar structure, at 0 K", "program": "The DFT code, with our own scripts for that structure, the path, the branch and the barrier", "known_error": "In our tests on 22 ferroelectric phases, the polarisation at 0 K was typically 28% from the one measured at finite temperature and usually too high, by half or more in all five with barriers under 5 meV per atom. At worst it was 6.6 times the measured one in SrBi₂Ta₂O₉ and 3.5 times in Sn₂P₂S₆, or 1.9 and 2.3 times other published values, which we took up only after seeing those misses. No measurement tests the barrier or the field."}, "notes": ["The polarisation by this route is the change from the reference, a non-polar structure halfway to the reversed crystal, on the one branch that the Berry phase follows over 10 points of a path from there to the crystal, which are interpolated and not relaxed. It is the charge that this route carries, and one that moves other atoms, or turns whole molecules, can give another size or the opposite sign.", "The components add as vectors along the cell's oblique axes, and so aren't projections.", "The shifts of the crystal's sites run from the reference to the crystal, and are measured from the mean of the O atoms.", "References were sought only in the cell of the crystal's magnetic order. An antipolar order that needs a larger cell wasn't tried, and could lie far lower, even below the crystal.", "The remaining notes are on the crystal's structure and ground state.", "In our tests on oxides, the gap in r²SCAN with a U missed measured ones by 0.5 eV on average, and was about as often too wide as too narrow.", "r²SCAN+U can choose the wrong magnetic order, or give one to a crystal that really has none."], "caution": "Some of these results are doubtful; see the notes after them.", "values": {"spontaneous_polarisation_μC_per_cm2": null, "switching_barrier_upper_bound_meV_per_atom": 165, "polar_well_depth_upper_bound_meV_per_atom": null, "ideal_switching_field_upper_bound_MV_per_cm": null, "polarisation_by_this_route_μC_per_cm2": 105, "its_components_along_the_axes_μC_per_cm2": {"a": -28.4, "b": -38.4, "c": 124}, "quanta_between_branches_μC_per_cm2": {"a": 74.9, "b": 75.4, "c": 80.1}, "shifts_along_the_polarisation_Å": {"Mn": 0.41, "Sc1": 1.48, "Sc2": 0.26, "V": 0.24, "O1": -0.12, "O2": 0.12, "O3": -0.12, "O4": 0.1, "O5": -0.1, "O6": 0.12}, "reference_band_gap_eV": 0.95, "reference_energy_above_the_crystal_meV_per_atom": null, "reference_structure": {"space_group": "P-1", "cell": {"a": 5.352, "b": 5.359, "c": 5.463, "alpha": 91.03, "beta": 117.67, "gamma": 119.91}, "sites": [["Mn", "1a", 0, 0, 0], ["Sc", "2i", 0.4215, 0.7105, 0.123], ["V", "1g", 0, 0.5, 0.5], ["O", "2i", 0.102, 0.4042, 0.2407], ["O", "2i", 0.1651, 0.2948, 0.7651], ["O", "2i", 0.4731, 0.8678, 0.7678]]}}, "structure": {"cell": {"a": 5.204, "b": 5.241, "c": 5.567, "alpha": 61.95, "beta": 62.65, "gamma": 60.47}, "sites": [["Mn", "1a", 0, 0, 0], ["Sc", "1a", 0.2139, 0.2097, 0.3533], ["Sc", "1a", 0.7119, 0.7239, 0.8461], ["V", "1a", 0.5074, 0.5161, 0.4639], ["O", "1a", 0.1297, 0.788, 0.6538], ["O", "1a", 0.3194, 0.6021, 0.1805], ["O", "1a", 0.4046, 0.1402, 0.659], ["O", "1a", 0.5982, 0.9034, 0.1695], ["O", "1a", 0.7659, 0.4277, 0.6476], ["O", "1a", 0.8923, 0.3235, 0.1731]], "relaxed_in": "r²SCAN+U (U = 1.7 eV on Mn and 1 eV on V)", "starting_structure": "a calculated one from the Alexandria database"}, "ground_state": {"method": "r²SCAN+U", "program": "dft", "energy_above_hull_meV_per_atom": 46, "magnetic_order": "antiferromagnetic"}, "notes_on_the_results": {"notes": ["The polarisation is given as this route's and not as the crystal's, since the crystal nearly has a centre of symmetry but for the order of its elements. The route takes ions to other sites, and the crystal's own distortion may give far less.", "Relaxed with its symmetry held, the reference came out 73.9 meV per atom above the crystal. It is given with its own axes, origin and order of sites.", "The path has a hump, 48% of the way from the crystal to the reference. It may be far smaller or absent on a better path, and another route could be easier. Without the hump, the barrier would be the reference's own height.", "The ideal field, which is too unsure to be given as a value, came out as at most 90.6 MV/cm, from the path's steepest slope of the energy against the polarisation, with the whole crystal turning over at once. Real crystals switch at far lower fields, by moving the walls between domains, if they don't break down first.", "The path has a gap at every point that was calculated.", "With a U this crystal's electrons have several states, which weren't searched again in the reference. That could therefore lie lower, so its energy, the well's depth and the field aren't given as values. Where a reference slides back into the crystal, it is relaxed again from a symmetric filling of the orbitals, which can leave it tens of meV per atom too high."]}, "run_times": {"this_property": ["r²SCAN+U relaxation, 2 runs (20 atoms, spin-polarised): 15 s (90 k-points, 2 steps) and 24 s (48 k-points, 12 steps) on 16 vCPUs (Intel Xeon).", "r²SCAN+U single point (20 atoms, 192 k-points, spin-polarised): 27 s on 16 vCPUs (Intel Xeon).", "r²SCAN+U single point with band energies, 2 runs (20 atoms, 192 k-points, spin-polarised): 51 s (bands at 296 k-points) and 60 s (bands at 38 k-points) on 16 vCPUs (Intel Xeon).", "r²SCAN+U single point with Berry-phase polarisation, 12 runs (20 atoms, 100 k-points, spin-polarised): 18 to 37 s each on 16 vCPUs, summing to 5.6 min.", "Together these used 2.3 vCPU-hours."]}}